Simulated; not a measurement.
{"material": "amorphous SiO₂/largely crystalline HfO₂ with an oxide layer of 75% Ac and 25% Gd", "family": "dipole layers between amorphous silica and largely crystalline hafnia", "design": {"dopant": "Gd", "codopant": "Ac", "share": 75}, "added_cations_1e14_per_cm2": {"Ac": 5.44, "Gd": 1.81}, "method": "Learned potentials made this structure. NEP89 quenched the two films, and PET-MAD relaxed them, and then, with every mass set to 25 u, melted the middle of the stack at 5000 K, held it at 3200 K for 4.5 ps, cooled it to 1400 K in 9 ps and then to 100 K, and relaxed it. r²SCAN in VASP at 420 eV (PAW, Γ point, dipole correction) then relaxed it for up to 12 steps, towards 0.12 eV/Å. Atoms tagged 0 stayed where the potentials put them, and those tagged 2 moved as one body. A threshold shift is the vacuum step of a blank, which is the same stack with a layer of HfO₂, less this stack's. The learned potential is poor for open 4f shells, so it melted Y in place of Gd, and only the DFT relaxation tells the two apart. There Gd is trivalent, with its 4f electrons held in the core, so their levels are left out of the gap. Our DFT code has no PAW file of Eu, Gd or Yb with 4f in the core, so VASP calculated these cells. The undoped ones are our DFT code's.", "check_against_measurements": "This method missed its check: for six elements, differences between mean shifts were 0.32 V off, where 0.25 was allowed and predicting no change gives 0.44. That supports a large change's direction, and not its size. The other quantities are unchecked. No measured shift was compared for Ac. Measured with Gd alone, in other stacks: about −0.35 V from a cap of unknown dose, though +0.11 V without the gate's silicon overlayer (Caraveo-Frescas et al., Applied Physics Letters, 2012).", "limits": "There is no silicon channel, gate metal or fixed charge, and the layer was put at the interface by hand. The potentials have no explicit long-range electrostatics. PET-MAD's energies favour large dipoles more than r²SCAN's do, so it probably exaggerates differences between layers. The slab's free faces can set its gap. The melt's height is fixed by an assumed volume for each oxide, which the added thickness mostly repeats.", "note": "This is one small glass. Its step scatters from glass to glass by 0.6 to 1.2 V, depending on the layer, so only the mean of many is a prediction. A state's shares are of its weight inside VASP's PAW spheres, and another division would give other shares.", "zero_of_the_shifts": "The blank only adds HfO₂ to HfO₂, which should shift nothing, yet its vacuum step lies 0.26 ± 0.05 V from that of the stack with no layer, for an unknown cause. So the zero of these shifts is unsure by about that much, and those from the blank were mostly more negative than the measured ones.", "threshold_shift_of_all_cells_V": {"mean": -0.62, "standard_error": 0.065, "cells": 128, "mean_from_the_stack_with_no_layer": -0.355}, "r2SCAN": {"vacuum_step_hafnia_less_silica_eV": -1.791, "slab_gap_eV": 3.787, "highest_filled_state_shares": {"Si": 0.0, "O": 0.94, "Hf": 0.0, "Ac": 0.05, "Gd": 0.01}, "lowest_empty_state_shares": {"Si": 0.0, "O": 0.13, "Hf": 0.87, "Ac": 0.0, "Gd": 0.0}, "threshold_shift_V": -0.05, "largest_force_left_eV_per_angstrom": 0.199, "dopants": {"Ac": {"effective_coordination_number": 5.58, "oxygen_bond_angstrom": 2.545, "share_of_its_oxygens_on_Si": 0.62, "share_of_its_oxygens_on_Hf": 0.5}, "Gd": {"effective_coordination_number": 5.21, "oxygen_bond_angstrom": 2.258, "share_of_its_oxygens_on_Si": 0.83, "share_of_its_oxygens_on_Hf": 0.25}}, "Si_O_Si_bridges": 39, "oxygens_on_one_Si": 18, "O_O_bonds": 0}, "structure_from_the_learned_potentials": {"cell_angstrom": [10.5, 10.5, 30.0], "elements": "Si O O O O Si Si O O O Si O Si O O Si Si O Si Si O O O O O O O Si O O Si O O O O O O O Si O Si Si O O Si O Si O O O O Si O O O O Si O O O Si O O Si O O Si O O Si Si Si O O O O Hf O O Hf Hf O O O O O Hf O O O O O Hf O O O Hf O O O O O O Hf O O Hf Hf Hf O O O O O Hf O O Hf Hf Hf O O Hf O O Hf O O O O Hf Hf O O Hf O Hf O Hf Hf O Hf Hf O O Ac Gd O Ac O Ac O O O O Ac Ac O Gd O O O O Ac", "tags": "11111010010010001101010101001101001111001001101010010010000111100101101111211121121112111212112221221111212212122111111222222121212211222212222211111111111111111111", "positions_angstrom": [[0.56, 0.955, 17.989], [0.942, 6.79, 12.322], [9.041, 4.553, 14.391], [0.688, 0.307, 16.535], [0.553, 3.86, 12.448], [1.683, 9.349, 6.034], [9.323, 6.623, 9.771], [3.358, 4.165, 8.63], [4.925, 0.256, 5.792], [9.091, 7.644, 11.014], [9.61, 0.079, 6.218], [5.833, 0.377, 8.258], [3.645, 1.874, 11.621], [0.012, 7.313, 8.91], [5.95, 8.423, 5.462], [5.747, 9.278, 8.528], [8.307, 2.489, 10.115], [5.158, 1.347, 11.924], [7.364, 8.308, 6.306], [6.867, 1.971, 14.923], [2.105, 6.207, 7.877], [3.357, 3.19, 12.469], [8.967, 1.576, 6.04], [7.756, 1.15, 10.878], [4.511, 8.769, 7.583], [5.351, 8.675, 9.986], [7.072, 8.589, 7.89], [4.584, 9.181, 5.989], [9.942, 2.762, 10.34], [2.924, 8.794, 11.074], [1.116, 0.447, 8.339], [6.299, 0.444, 15.282], [8.209, 4.13, 6.73], [3.106, 8.949, 5.311], [9.618, 5.282, 10.67], [6.662, 6.903, 14.012], [9.28, 7.683, 13.568], [6.758, 9.978, 12.635], [8.014, 2.541, 6.962], [8.266, 6.064, 8.631], [10.255, 7.858, 12.277], [0.682, 6.831, 7.506], [0.907, 7.991, 6.427], [0.462, 9.335, 12.026], [4.192, 7.86, 10.793], [1.533, 2.036, 8.324], [6.74, 0.985, 12.138], [8.243, 2.182, 8.534], [1.567, 4.789, 10.243], [2.145, 10.183, 7.346], [6.48, 2.259, 6.555], [1.776, 9.928, 11.286], [10.131, 0.107, 7.776], [10.202, 5.732, 6.85], [9.345, 10.03, 15.031], [7.892, 6.78, 6.137], [8.597, 5.654, 7.081], [3.987, 2.076, 7.364], [8.492, 9.428, 5.899], [7.443, 3.682, 10.736], [0.198, 4.075, 10.908], [3.623, 6.473, 10.076], [7.325, 2.03, 13.328], [5.31, 1.259, 6.996], [0.48, 10.253, 5.34], [3.505, 1.985, 10.01], [3.064, 2.584, 8.562], [1.282, 10.437, 9.846], [4.806, 7.31, 12.18], [2.675, 5.5, 9.197], [5.051, 6.925, 13.775], [0.262, 9.513, 15.576], [0.25, 0.352, 21.117], [7.191, 5.617, 17.361], [2.003, 9.402, 22.875], [2.769, 2.209, 15.312], [9.228, 1.569, 20.549], [2.317, 7.825, 18.698], [9.002, 9.402, 22.874], [3.923, 4.447, 19.127], [3.49, 9.507, 18.941], [3.754, 9.075, 24.688], [3.834, 4.594, 17.107], [3.706, 0.299, 20.953], [0.451, 2.815, 20.402], [1.999, 1.429, 22.674], [6.638, 7.428, 18.023], [7.446, 7.777, 19.798], [5.121, 8.323, 18.869], [5.502, 4.15, 22.874], [7.336, 5.427, 21.022], [9.003, 4.153, 22.877], [5.322, 1.542, 20.391], [0.152, 4.886, 16.902], [3.752, 1.382, 24.628], [0.252, 6.635, 24.638], [3.754, 0.014, 23.157], [3.476, 2.764, 20.148], [7.253, 6.633, 24.633], [2.004, 4.153, 22.872], [0.645, 2.55, 17.757], [8.679, 3.155, 19.314], [5.808, 3.249, 19.335], [7.309, 4.61, 19.188], [0.255, 3.824, 24.687], [0.23, 8.022, 20.501], [5.502, 7.929, 24.264], [0.252, 0.016, 23.158], [0.155, 4.29, 18.891], [7.251, 3.824, 24.689], [3.808, 5.578, 20.974], [0.252, 9.077, 24.687], [9.0, 1.43, 22.677], [3.549, 8.165, 20.849], [5.189, 7.125, 20.681], [1.988, 5.185, 19.12], [7.41, 8.576, 16.648], [9.175, 6.888, 20.626], [1.874, 6.887, 20.481], [9.002, 7.93, 24.264], [9.004, 6.681, 22.68], [3.754, 6.633, 24.636], [5.502, 2.678, 24.263], [5.5, 1.428, 22.677], [0.252, 1.383, 24.63], [1.947, 1.518, 20.667], [7.251, 9.075, 24.688], [1.592, 9.279, 14.688], [5.5, 6.676, 22.68], [3.46, 9.465, 16.965], [9.003, 2.678, 24.263], [2.002, 7.93, 24.268], [0.166, 8.115, 16.431], [7.283, 0.86, 20.702], [0.253, 5.268, 23.165], [5.504, 9.4, 22.872], [3.754, 5.267, 23.162], [7.253, 1.382, 24.634], [3.824, 3.858, 15.259], [7.253, 5.265, 23.162], [2.001, 6.681, 22.683], [2.003, 2.678, 24.26], [7.254, 0.016, 23.16], [3.752, 3.824, 24.688], [8.055, 2.188, 15.999], [7.736, 4.984, 12.62], [2.356, 5.197, 12.64], [4.292, 7.95, 14.748], [9.08, 6.318, 15.93], [5.18, 0.496, 18.751], [2.422, 7.161, 16.417], [5.646, 3.013, 15.072], [9.179, 5.742, 18.958], [0.226, 5.483, 21.011], [2.574, 0.641, 12.1], [7.388, 0.428, 17.546], [0.293, 3.086, 15.172], [2.048, 4.886, 14.79], [7.591, 9.032, 14.281], [1.84, 0.444, 18.901], [4.455, 5.416, 13.88], [5.449, 5.858, 19.104], [9.619, 0.603, 18.703], [3.641, 10.493, 14.851]]}, "structure_after_r2SCAN": {"cell_angstrom": [10.5, 10.5, 30.0], "elements": "Si O O O O Si Si O O O Si O Si O O Si Si O Si Si O O O O O O O Si O O Si O O O O O O O Si O Si Si O O Si O Si O O O O Si O O O O Si O O O Si O O Si O O Si O O Si Si Si O O O O Hf O O Hf Hf O O O O O Hf O O O O O Hf O O O Hf O O O O O O Hf O O Hf Hf Hf O O O O O Hf O O Hf Hf Hf O O Hf O O Hf O O O O Hf Hf O O Hf O Hf O Hf Hf O Hf Hf O O Ac Gd O Ac O Ac O O O O Ac Ac O Gd O O O O Ac", "tags": "11111010010010001101010101001101001111001001101010010010000111100101101111211121121112111212112221221111212212122111111222222121212211222212222211111111111111111111", "positions_angstrom": [[0.574, 1.171, 17.881], [0.979, 6.88, 12.212], [8.903, 4.567, 14.236], [0.715, 0.426, 16.48], [0.673, 3.921, 12.444], [1.683, 9.349, 6.034], [9.311, 6.646, 9.794], [3.358, 4.165, 8.63], [4.925, 0.256, 5.792], [9.136, 7.755, 10.969], [9.61, 0.079, 6.218], [5.833, 0.377, 8.258], [3.684, 1.935, 11.555], [0.012, 7.313, 8.91], [5.95, 8.423, 5.462], [5.747, 9.278, 8.528], [8.308, 2.486, 10.114], [5.197, 1.46, 11.907], [7.364, 8.308, 6.306], [6.888, 2.044, 14.884], [2.105, 6.207, 7.877], [3.462, 3.335, 12.265], [8.967, 1.576, 6.04], [7.779, 1.108, 10.846], [4.511, 8.769, 7.583], [5.379, 8.651, 9.978], [7.072, 8.589, 7.89], [4.584, 9.181, 5.989], [9.919, 2.804, 10.404], [2.953, 8.88, 11.006], [1.116, 0.447, 8.339], [6.208, 0.604, 15.267], [8.209, 4.13, 6.73], [3.106, 8.949, 5.311], [9.578, 5.324, 10.702], [6.702, 7.036, 13.983], [9.385, 7.864, 13.555], [6.59, 9.949, 12.553], [8.014, 2.541, 6.962], [8.266, 6.064, 8.631], [10.283, 7.942, 12.215], [0.682, 6.831, 7.506], [0.907, 7.991, 6.427], [0.514, 9.425, 12.036], [4.186, 7.893, 10.781], [1.533, 2.036, 8.324], [6.736, 0.953, 12.074], [8.243, 2.182, 8.534], [1.532, 4.825, 10.204], [2.145, 10.183, 7.346], [6.48, 2.259, 6.555], [1.806, 9.999, 11.274], [10.131, 0.107, 7.776], [10.202, 5.732, 6.85], [9.458, 10.329, 14.807], [7.892, 6.78, 6.137], [8.597, 5.654, 7.081], [3.987, 2.076, 7.364], [8.492, 9.428, 5.899], [7.371, 3.639, 10.686], [0.163, 4.149, 10.946], [3.616, 6.481, 10.095], [7.393, 1.927, 13.291], [5.31, 1.259, 6.996], [0.48, 10.253, 5.34], [3.55, 1.924, 9.951], [3.064, 2.584, 8.562], [1.272, 10.476, 9.846], [4.721, 7.364, 12.204], [2.675, 5.5, 9.197], [5.094, 7.006, 13.784], [0.25, 9.661, 15.492], [0.251, 0.75, 21.04], [7.169, 5.882, 17.31], [1.996, 9.884, 22.766], [2.91, 2.301, 15.183], [9.216, 1.922, 20.405], [2.466, 8.084, 18.592], [8.995, 9.884, 22.764], [3.92, 4.787, 19.049], [3.557, 9.822, 18.811], [3.746, 9.558, 24.579], [3.908, 4.677, 17.067], [3.713, 0.711, 20.907], [0.451, 3.142, 20.212], [1.992, 1.912, 22.564], [6.512, 7.706, 17.834], [7.754, 8.097, 19.289], [5.348, 8.863, 19.028], [5.495, 4.632, 22.765], [7.304, 5.948, 20.912], [8.996, 4.636, 22.768], [5.299, 1.946, 20.307], [0.208, 5.136, 16.706], [3.745, 1.865, 24.519], [0.244, 7.117, 24.529], [3.747, 0.497, 23.048], [3.444, 3.122, 20.052], [7.246, 7.116, 24.524], [1.997, 4.636, 22.763], [0.642, 2.761, 17.58], [8.607, 3.44, 19.188], [5.796, 3.717, 19.43], [7.342, 4.984, 19.124], [0.248, 4.306, 24.578], [0.251, 8.382, 20.256], [5.495, 8.412, 24.155], [0.244, 0.499, 23.049], [0.198, 4.534, 18.636], [7.244, 4.306, 24.58], [3.769, 5.968, 20.891], [0.245, 9.56, 24.578], [8.993, 1.912, 22.568], [3.5, 8.552, 20.778], [5.115, 7.515, 20.59], [1.965, 5.498, 18.983], [7.3, 8.779, 16.433], [9.215, 7.234, 20.449], [1.866, 7.242, 20.36], [8.995, 8.412, 24.155], [8.997, 7.163, 22.57], [3.747, 7.116, 24.527], [5.495, 3.16, 24.154], [5.493, 1.911, 22.568], [0.245, 1.866, 24.521], [1.946, 1.855, 20.549], [7.244, 9.557, 24.579], [1.628, 9.3, 14.713], [5.493, 7.159, 22.571], [3.651, 9.662, 16.906], [8.996, 3.161, 24.154], [1.994, 8.413, 24.158], [-0.008, 8.302, 16.368], [7.266, 1.204, 20.641], [0.246, 5.751, 23.055], [5.496, 9.882, 22.762], [3.746, 5.75, 23.053], [7.246, 1.865, 24.525], [3.885, 3.962, 15.221], [7.246, 5.748, 23.053], [1.994, 7.163, 22.574], [1.996, 3.161, 24.15], [7.247, 0.499, 23.051], [3.745, 4.307, 24.578], [8.044, 2.26, 15.986], [7.081, 4.604, 12.795], [2.466, 5.332, 12.53], [4.256, 7.915, 14.791], [8.971, 6.429, 15.679], [5.127, 0.971, 18.657], [2.262, 7.269, 16.32], [5.805, 3.258, 14.802], [9.256, 5.921, 18.91], [0.272, 5.927, 20.991], [2.621, 0.718, 12.075], [7.351, 0.536, 17.573], [0.285, 3.194, 14.978], [2.202, 4.987, 14.704], [7.689, 9.202, 14.189], [1.871, 0.73, 18.818], [4.64, 5.434, 13.807], [5.353, 6.294, 18.967], [9.639, 0.881, 18.642], [3.717, 10.538, 14.708]]}, "run_times": ["melt and quench of 2 cells with the learned potential PET-MAD, 64 runs (164 atoms): 2,941 to 5,178 s each on 4 vCPUs (AMD EPYC, Intel Xeon).", "r²SCAN relaxation in VASP, 128 runs (164 atoms): 1,108 to 4,688 s each on 16 vCPUs (AMD EPYC, Intel Xeon).", "HSE06 single point in VASP, 4 runs (164 atoms): 1,620 to 2,258 s each on 16 vCPUs (AMD EPYC, Intel Xeon)."]}